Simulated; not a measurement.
{"formula": "Cs2RbPaO4", "space_group": "P2/m", "property": "effective masses", "method": {"name": "r²SCAN without spin–orbit coupling or phonons, as the bare bands' conductivity masses, averaged over each edge's carriers at 300 K", "program": "The DFT code and BoltzTraP2 26.3.1", "known_error": "We have no test on f bands, whose masses depend strongly on the functional."}, "notes": ["A carrier's mass is the harmonic mean over directions.", "The distance to the next band is the least at one k-point, among the states within 0.1 eV of the edge.", "In reality an actinide's 5f bands are much changed by spin–orbit coupling and by correlation, which are left out, so the figures for any edge that is made of them are only a rough guide.", "Coordinates of k are in the reciprocal axes of the conventional cell.", "The remaining notes are on the crystal's structure and ground state.", "Few compounds of Pa have been made, so a missing competing phase is likelier than usual.", "Where empty 5f levels set the gap, that in r²SCAN can be far narrower than a hybrid functional's, and we haven't tested it against measurement.", "With spin–orbit coupling a gap in r²SCAN is usually too narrow, so it needn't be nearer the real one than the gap without."], "caution": "Some of these results are doubtful; see the notes after them.", "structure": {"cell": {"a": 7.02, "b": 3.703, "c": 7.319, "beta": 112.69}, "sites": [["Cs", "1a", 0, 0, 0], ["Cs", "1e", 0.5, 0.5, 0], ["Rb", "1f", 0, 0.5, 0.5], ["Pa", "1g", 0.5, 0, 0.5], ["O", "2m", 0.3233, 0, 0.6634], ["O", "2n", 0.3147, 0.5, 0.3199]], "relaxed_in": "r²SCAN", "starting_structure": "a calculated one from the Alexandria database"}, "values": {"electron_mass_mₑ": 0.64, "electron_masses_by_direction_mₑ": {"at 5° from a": 0.47, "along b": 0.67, "at 5° from the normal to the ab plane": 0.96}, "electron_density_of_states_mass_mₑ": 0.67, "effective_density_of_conduction_states_at_300_K_per_cm3": 1.4e+19, "conduction_bottom_at": "zone-boundary point k = (0.5, 0.5, −0.5)", "distance_to_the_next_conduction_band_eV": 0.62, "hole_mass_mₑ": 2.2, "hole_masses_by_direction_mₑ": {"at 12° from [10−1]": 1.0, "at 14° from [101]": 4.6, "along b": 5.5}, "hole_density_of_states_mass_mₑ": 2.8, "effective_density_of_valence_states_at_300_K_per_cm3": 1.2e+20, "valence_top_at": "Γ", "distance_to_the_next_valence_band_eV": 0.63}, "ground_state": {"method": "r²SCAN", "program": "dft", "energy_above_hull_meV_per_atom": 7, "magnetic_order": "none"}, "notes_on_the_results": {"notes": ["HSE06 puts the conduction bottom at Γ, so the electrons' masses may differ from these."]}, "run_times": {"this_property": ["r²SCAN single point with band energies (8 atoms, 54 k-points, bands at 91 k-points): 39 s on 4 vCPUs (Intel Xeon).", "r²SCAN single point with band energies, 4 runs (8 atoms, 54 k-points): from 7 s to 14 s (both of those: bands at 320 k-points) on 16 vCPUs (Intel Xeon), summing to 40 s.", "BoltzTraP2, band interpolation and Boltzmann transport (8 atoms, 3 bands, 608 irreducible k-points): 5 s on 4 vCPUs (AMD EPYC).", "Together these used 14 vCPU-minutes."]}}